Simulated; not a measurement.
{"formula": "Mn3P", "space_group": "I-4", "property": "a calculation that gave no result", "of": {"calculation": "magnetocrystalline anisotropy", "settings": {"functional": "r2SCAN", "self-consistent": false}}, "method": {"name": "magnetocrystalline anisotropy, for the crystal as relaxed in r²SCAN", "program": "dft"}, "notes": ["The remaining notes are on the crystal's structure and ground state.", "A real form can lie above another if it is made at high pressure or temperature. DFT can also misrank two forms, as r²SCAN puts rutile above anatase, and hcp Co above bcc.", "A non-collinear magnetic order, of which none was calculated, may be lower.", "r²SCAN can give a metal moments that are too large, or that the real one lacks, and can choose the wrong order.", "r²SCAN's large moments on Mn made several metals' volumes over 5% too large in our tests."], "caution": "The crystal's structure or ground state is in some doubt; see the notes after the results.", "structure": {"cell": {"a": 9.477, "c": 4.671}, "sites": [["Mn", "8g", 0.0327, 0.1439, 0.2382], ["Mn", "8g", 0.0794, 0.6054, 0.0075], ["Mn", "8g", 0.1781, 0.7188, 0.4931], ["P", "8g", 0.0413, 0.2038, 0.7359]], "relaxed_in": "r²SCAN", "starting_structure": "a measured one from the Crystallography Open Database"}, "ground_state": {"method": "r²SCAN", "program": "dft", "energy_above_hull_meV_per_atom": 24, "magnetic_order": "antiferromagnetic"}, "notes_on_the_results": {"notes": ["The anisotropy is not settled, since the spins' response to spin–orbit coupling comes out unstable. An unstable response may be the method's fault, or the calculated collinear order may be no minimum.", "The remaining notes are on the crystal's structure and ground state.", "Its volume ends 8% larger than in the measured structure from which it began, which is beyond the usual error.", "Another structure of this formula, one built by analogy with a form of V₃P, in space group P4_2/n, lies 6 meV per atom below the crystal."]}, "run_times": {"this_calculation": ["r²SCAN single point with force-theorem magnetic anisotropy, stopped by an error, 3 runs (32 atoms, 108 k-points, spin-polarised): 2.8 to 5.1 min each on 16 vCPUs (AMD EPYC), summing to 11 min."]}}